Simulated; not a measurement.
{"formula": "ZrCoIrZn", "space_group": "F-43m", "property": "altermagnetism and spin splitting", "method": {"name": "r²SCAN", "program": "dft", "known_error": "Its classing of a given order agreed with a second analysis for all 137 antiferromagnets in our tests, so it is as sure as the calculated order and structure."}, "notes": ["The values leave out spin–orbit coupling.", "The remaining notes are on the crystal's structure and ground state.", "r²SCAN puts the magnetic metals Cr, Fe and Co too low in energy beside many of their compounds, so one that has been made can seem unstable, most of all where that element is among its competing phases.", "r²SCAN can give a metal moments that are too large, or that the real one lacks, and can choose the wrong order."], "caution": "The crystal's structure or ground state is in some doubt; see the notes after the results.", "values": {"is_altermagnet": false, "largest_spin_moment_within_a_sphere_μB": 1.33}, "structure": {"cell": {"a": 6.21}, "sites": [["Zr", "4a", 0, 0, 0], ["Co", "4c", 0.25, 0.25, 0.25], ["Ir", "4d", 0.75, 0.75, 0.75], ["Zn", "4b", 0.5, 0.5, 0.5]], "relaxed_in": "r²SCAN", "starting_structure": "a calculated one from the Open Quantum Materials Database"}, "ground_state": {"method": "r²SCAN", "program": "dft", "energy_above_hull_meV_per_atom": 122, "magnetic_order": "antiferromagnetic"}, "notes_on_the_results": {"notes": ["In the calculated order, spins are opposed in 2/3 of the Co–Co pairs at 4.39 Å and in 1/3 at 6.21 Å. The real crystal's pattern can be another.", "It isn't an altermagnet, since a translation takes one spin's atoms to the other's, which makes the two spins' bands the same at every k-point. None of the orders that were searched is one.", "The remaining notes are on the crystal's structure and ground state.", "In its magnetic order, a distortion strains the crystal by up to 1.3%, which is averaged out in the structure that is given."]}}